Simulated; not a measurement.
{"formula": "Eu9MgB20O41S2", "space_group": "P6_3/m", "property": "a calculation that gave no result", "of": "relaxed structure and ground state", "method": {"name": "optB86b-vdW", "program": "VASP 6.6.1", "in_general": "The crystal is relaxed with density functional theory in VASP, a plane-wave PAW code, using optB86b-vdW, a nonlocal van der Waals functional, with spin. DFT starts from a learned potential's guess (PET-MAD or PET-OMat) where that lies near the starting structure, and from the starting structure too where the guess goes far. A few collinear magnetic orders are tried wherever a moment survives, and the relaxation keeps the starting symmetry unless such an order lowers it. All this is at 0 K, for perfectly ordered crystals, without zero-point energy, spin–orbit coupling or a Hubbard U. VASP gives the energies, forces and stresses, and our own optimiser moves the atoms and the cell, with the stress corrected for the finite cutoff."}, "notes": ["Its times may leave out other runs that it had begun."], "structure": {"relaxed_in": null, "starting_structure": "a measured one from the Crystallography Open Database", "before_relaxation": {"space_group": "P6_3/m", "cell": {"a": 8.271, "c": 24.919}, "sites": [["Eu", "6h", 0.0898, 0.3155, 0.25], ["Eu", "12i", 0.1081, 0.7729, 0.6038], ["Mg", "2b", 0, 0, 0], ["B", "4f", "1/3", "2/3", 0.5313], ["B", "12i", 0.1357, 0.5019, 0.6999], ["B", "12i", 0.1386, 0.7328, 0.0377], ["B", "12i", 0.1447, 0.628, 0.1318], ["O", "4f", "1/3", "2/3", 0.5886], ["O", "6h", 0.4254, 0.3911, 0.25], ["O", "12i", 0.0259, 0.3968, 0.6538], ["O", "12i", 0.0858, 0.8592, 0.0527], ["O", "12i", 0.1127, 0.5926, 0.0728], ["O", "12i", 0.1796, 0.6971, 0.6939], ["O", "12i", 0.1845, 0.4806, 0.1484], ["O", "12i", 0.2042, 0.734, 0.5132], ["S", "4e", 0, 0, 0.1711]]}}, "notes_on_the_results": {"notes": ["It was stopped before it finished."]}, "run_times": {"this_calculation": ["The learned potential PET-OMat, first guess at the structure, which DFT may not use (146 atoms): 31 s on 4 vCPUs (AMD EPYC).", "VASP, optB86b-vdW single point (146 atoms, 9 k-points, spin-polarised, light settings): 1.8 h on 32 vCPUs (Intel Xeon).", "The learned potential PET-OMat, finite-difference Hessian to precondition DFT's relaxation (146 atoms): 34 s on 4 vCPUs (Intel Xeon).", "VASP, optB86b-vdW relaxation, unfinished (146 atoms, 32 k-points, spin-polarised): 5.0 h on 32 vCPUs (Intel Xeon).", "VASP, optB86b-vdW single point, unfinished (146 atoms, 9 k-points, spin-polarised, light settings): 10 h on 32 vCPUs (AMD EPYC).", "Together these used 538 vCPU-hours."]}}